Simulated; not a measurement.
{"formula": "SnSbAs", "space_group": "Imm2", "property": "plasma frequency and Fermi velocity", "method": {"name": "r²SCAN+rVV10", "program": "The DFT code and BoltzTraP2 26.3.1", "known_error": "In our tests on 28 metals, its plasma frequencies missed the measured ones by 13% in the median and were mostly too high, most of all in the magnets Fe and FeSn, at 1.7 and 2.6 times the measured."}, "notes": ["BoltzTraP2 interpolated the bands from 560 irreducible k-points. The sums over the Fermi surface are at 300 K, without spin–orbit coupling. The plasma frequency is Drude's, unscreened. All electrons are taken to have one mean free path λ, which isn't calculated. Correlations that make electrons heavier are left out."], "values": {"plasma_frequency_eV": 6.53, "rms_fermi_velocity_1e5_m_per_s": 11.8, "resistivity_times_mean_free_path_1e-16_ohm_m2": 14.7, "lowest_plasma_frequency_eV": 2.3, "highest_plasma_frequency_eV": 8.12, "resistivity_times_mean_free_path_along_best_axis_1e-16_ohm_m2": 9.96, "resistivity_times_mean_free_path_along_worst_axis_1e-16_ohm_m2": 93.8}, "structure": {"cell": {"a": 4.102, "b": 12.245, "c": 6.288}, "sites": [["Sn", "4d", 0, 0.3226, 0], ["Sb", "2a", 0, 0, 0.0316], ["Sb", "2a", 0, 0, 0.5775], ["As", "4d", 0, 0.3327, 0.5702]], "relaxed_in": "r²SCAN+rVV10", "starting_structure": "a calculated one from the Alexandria database"}, "ground_state": {"method": "r²SCAN+rVV10", "program": "dft", "energy_above_hull_meV_per_atom": 44, "magnetic_order": "none"}, "notes_on_the_results": {"notes": ["The plasma frequency is 8.12 eV along b, 7.53 along a and 2.30 along c, with a root mean square of 6.53. On their own k-mesh, these sums have 0.31 states per eV and atom at the Fermi level.", "The resistivity times λ is 9.96 × 10⁻¹⁶ Ω m² along b, 10.7 along a and 93.8 along c, with a harmonic mean of 14.7."]}, "run_times": {"this_property": ["r²SCAN+rVV10 single point with band energies (6 atoms, 320 k-points, bands at 93 k-points): 25 s on 4 vCPUs (AMD EPYC).", "r²SCAN+rVV10 single point with band energies, 4 runs (6 atoms, 320 k-points): from 12 s (bands at 221 k-points) to 19 s (bands at 320 k-points) on 16 vCPUs (AMD EPYC), summing to 61 s.", "BoltzTraP2, band interpolation and Boltzmann transport, 3 runs (6 atoms, 3 bands): from 8 s (221 irreducible k-points) to 10 s (560 irreducible k-points) on 4 vCPUs (Intel Xeon), summing to 27 s.", "Together these used 20 vCPU-minutes."]}}